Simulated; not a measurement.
{"formula": "Cu(NH3)2Cl2", "space_group": "Cmcm", "property": "Bader charges", "method": {"name": "r²SCAN+U+rVV10 (U = 3 eV on Cu), with Bader's analysis of the density", "program": "our DFT code", "known_error": "In our tests on over 100 crystals, our DFT code's and VASP's mean charges of an element differed by 0.01 e in the median, and by about 0.3 e at most, in perchlorates, where our DFT code's match a calculation with all the electrons."}, "notes": ["A Bader charge is not an oxidation state: in a salt it's usually smaller, and in an alloy it also counts how the atoms share the space.", "Our own script averages the atoms' charges, and gives any maximum of the density on a bond between two like atoms of a non-metal or metalloid to those atoms.", "The remaining notes are on the crystal's structure and ground state.", "In our tests on ten oxides and oxychlorides of divalent Cu, the gap in r²SCAN with a U missed measured ones by 0.4 eV on average, and was from 1.0 too narrow to 0.4 too wide.", "r²SCAN+U+rVV10 can choose the wrong magnetic order, or give one to a crystal that really has none."], "caution": "The crystal's structure or ground state is in some doubt; see the notes after the results.", "values": {"mean_charges_e": {"Cu": 1.07, "N": -1.15, "H": 0.43, "Cl": -0.68}, "mean_basin_volumes_Å3": {"Cu": 10.7, "N": 14.2, "H": 3.3, "Cl": 28.1}}, "structure": {"cell": {"a": 7.625, "b": 10.68, "c": 5.655}, "sites": [["Cu", "4c", 0, 0.1102, 0.25], ["N", "8g", 0.242, 0.6093, 0.25], ["H", "8g", 0.1958, 0.5196, 0.25], ["H", "16h", 0.1905, 0.3474, 0.6049], ["Cl", "4c", 0, 0.3338, 0.25], ["Cl", "4c", 0, 0.8882, 0.25]], "relaxed_in": "r²SCAN+U+rVV10 (U = 3 eV on Cu)", "starting_structure": "a measured one from the Crystallography Open Database"}, "ground_state": {"method": "r²SCAN+U+rVV10", "program": "our DFT code", "energy_above_hull_meV_per_atom": 35, "magnetic_order": "antiferromagnetic"}, "notes_on_the_results": {"notes": ["The remaining notes are on the crystal's structure and ground state.", "The lowest calculated mixture of competing phases rests on the fitted energy of Cu, with which that metal's compounds are usually off by 0.1 eV for each of its atoms, and seldom by over 0.3. Alloys and other metal-rich compounds of Cu are left out in r²SCAN+U+rVV10, and one of them might lower the mixture."]}, "run_times": {"this_property": ["Our DFT code, r²SCAN+U+rVV10 single point with Bader charges (44 atoms, 90 k-points, spin-polarised): 43 s on 16 vCPUs (AMD EPYC)."]}}